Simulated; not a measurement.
{"formula": "NaSrI2Br", "space_group": "P2_1/m", "property": "orbital make-up of the electronic states", "method": {"name": "r²SCAN+rVV10, with Löwdin's projections of the states", "program": "our DFT code", "known_error": "In our tests on 61 crystals, our DFT code and VASP agreed within 0.05 eV on a centre and 1 point on a share nine times in ten, but another choice of orbitals often changes a share by 10 to 60% of itself, and typically moves a centre by 0.1 eV, or by 0.3 for an early metal's d and 0.7 for a metal's p."}, "notes": ["Our DFT code projects the states on free atoms' orbitals, made orthogonal by Löwdin's method, and our own script averages over energy, so counts and shares are approximate.", "A shell's centre is the mean energy of the middle 80% of its filled states, over all its element's atoms, and its marks are the means around their 10% and 90% points. Its count includes its share of the bonds, so a formally empty shell has one too.", "Energies are from the valence-band top, and states are counted down to −17 eV. A shell may have gaps between its marks, so its centre is a mean and needn't be a level. Weight in a distant band can pull a mark far out, and the centre too.", "The shares of the highest filled and the lowest empty state are means over any states that are degenerate with them. Those within 0.3 eV can differ, since a flatter band nearby can outweigh that state.", "The rest of the states lies in shells that aren't named, such as most elements' outer s, or in no orbital, as between the atoms. Most metals' empty p shells aren't projected on, so their neighbours' counts and shares take in part of that weight.", "The empty d shell of Sr is projected on for the shares, and not for the counts.", "The d shell of Sr is wide enough to take in part of the neighbours' states, so its weight in the filled states can be too high.", "These states are calculated without spin–orbit coupling, which would split Br 4p and I 5p.", "The remaining notes are on the crystal's structure and ground state.", "The gap of a halide in r²SCAN+rVV10 is typically 25 to 35% too narrow, by our tests.", "With spin–orbit coupling a gap in r²SCAN+rVV10 is usually too narrow, so it needn't be nearer the real one than the gap without."], "structure": {"cell": {"a": 7.649, "b": 4.624, "c": 11.023, "beta": 86.58}, "sites": [["Na", "2e", 0.2306, 0.25, 0.0105], ["Sr", "2e", 0.609, 0.25, 0.6555], ["I", "2e", 0.5754, 0.25, 0.1639], ["I", "2e", 0.9331, 0.25, 0.8277], ["Br", "2e", 0.2781, 0.25, 0.5092]], "relaxed_in": "r²SCAN+rVV10", "starting_structure": "a calculated one from the Alexandria database"}, "values": {"filled_shells": {"I 5p": {"electrons_per_atom": 5.7, "centre_eV": -1.04, "lower_mark_eV": -2.1, "upper_mark_eV": -0.3}, "Br 4p": {"electrons_per_atom": 5.8, "centre_eV": -1.92, "lower_mark_eV": -2.5, "upper_mark_eV": -1.3}}, "shares_within_0.3_eV_of_the_valence_band_top_percent": {"I 5p": 96, "Br 4p": 2, "Sr 4d": 1, "the rest": 1}, "shares_within_0.3_eV_of_the_conduction_band_bottom_percent": {"Sr 4d": 67, "Br 4p": 3, "I 5p": 2, "the rest": 28}, "shares_of_the_highest_filled_state_percent": {"I 5p": 96, "Br 4p": 3, "Sr 4d": 1, "the rest": 1}, "shares_of_the_lowest_empty_state_percent": {"Sr 4d": 73, "Br 4p": 3, "I 5p": 1, "the rest": 23}}, "ground_state": {"method": "r²SCAN+rVV10", "program": "our DFT code", "energy_above_hull_meV_per_atom": 62, "magnetic_order": "none"}, "run_times": {"this_property": ["Our DFT code, r²SCAN+rVV10 single point with density of states, 2 runs (10 atoms, 72 k-points, 480-point k-mesh for the density of states): 53 to 60 s each on 16 vCPUs (Intel Xeon).", "Of these, the runs added for the analysis of the shells (methods run: r²SCAN+rVV10) used 14 vCPU-minutes.", "Of these, the runs added for the analysis of the band edges (methods run: r²SCAN+rVV10) used 16 vCPU-minutes.", "A calculation may also rest on runs that weren't added for it."]}}